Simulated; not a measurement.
{"what": "Modifying a surface, as before an etch: added N, on bare Nb(110)", "coverage": "6 N atoms in the cell, which is 6.5 per nm², or 1/2 for each (1×1) cell of the unreconstructed face", "series": "The coverage changes, through 1, 3, 4, 6, 9, 12 and 18 in the cell.", "method": "Plane-wave PAW DFT in our DFT code, with a smooth cutoff centred on 570 eV, a shifted 3×4 mesh, a dipole correction, and Gaussian smearing of 0.2 eV, extrapolated to zero. Slabs and gases were relaxed in r²SCAN+rVV10. RPBE and rev-vdW-DF2 are single points on the r²SCAN+rVV10 structures and lattice, and of those only rev-vdW-DF2 has dispersion. The cell keeps the untreated lattice, so a modified layer can be strained. Energies have no zero-point, thermal or spin–orbit terms, and none is a barrier. Each slab's energy had a search for lower electronic states, spin-polarised ones included. Each gas is the lowest of a few shapes, in each functional's own lowest spin, which needn't be the measured ground state.", "starting_surface": "Nb₆₀, over 92.1 Å². The slab was cut from the bulk crystal, with 5 atomic layers. The lowest 2 are held at the bulk's places.", "search": "Basin hopping with short anneals, on the learned potentials PET-MAD-XS and PET-MAD-S (1.6), which have no spin, tried 9,405 structures, with the added atoms on the surface, in its bonds and beneath it. From the lowest, 200 more were tried on another learned potential. The lowest structures at a lower coverage (repeated at other sites) and with other added elements were also tried here, first on a learned potential. The surface's own atoms could move, but none was added or lost. A structure didn't count if a molecule had come off, if two like added atoms had bonded, if one lay among the held atoms, or if it stood over 6 Å above the starting top. DFT calculated 20 of them and relaxed 14, with PET-MAD-S choosing the optimiser's steps. DFT ranked them without spin, apart from the few that had a search for lower states, and then tried 9 of the others again with spin. The lowest in this cell needn't be the real surface's form, nor one that it can reach.", "known_errors": "This kind's check against measurements passed for structures, and missed for energies and levels. In r²SCAN+rVV10, 25 bond lengths of adatoms on metals, Si and Ge were off by a mean 1.3% (0.03 Å), and the commonest site was right in all 30 layers, though for I on Ni(100) the lowest structure was a rebuilt one, and not the measured overlayer. It overbound H, O, Cl and I on metals by a mean 12% of the bond to the free atom (0.41 eV in 14 cases, against a mark of 8%), and by 28% in the four with a halogen. On those 14, rev-vdW-DF2 erred by 12% and RPBE by 5%. They take the lowest calculated coverage, which can be below the measured one. In r²SCAN+rVV10, eight changes of a work function, ionisation energy or electron affinity were off by a mean 38% (0.51 eV, against a mark of 25%), and 11 of 12 measured signs were right. The largest error was 87% (2.6 eV), for O on diamond, where the search found a rebuilt layer that the real surface needn't have. Against nine measured enthalpies of reactions among main-group gases, the bare electronic energies were off by a mean 2% (0.16 eV) in r²SCAN+rVV10, 8% in RPBE, 5% in rev-vdW-DF2 and 2% in HSE06. Against four of tungsten's fluorides, which also lack spin–orbit coupling, r²SCAN+rVV10 overbound by a mean 7% (0.9 eV). Removal energies haven't been checked against measurements, and aren't etch rates. They can jump by several eV between coverages, with how well the hole heals. Of about 1,600 whose remaining atoms another calculation also reached, a fifth were over 10% lower with the rest in its lowest known form. RPBE's removal energies can be far below the others'. In one test each on Si, TiN and HfO₂, relaxing the slabs in RPBE at its own volume raised them by 1, 5 and 19% (up to 0.65 eV), which closed under a fifth of that difference. A second search, twice as hard and from another seed, ended over 0.05 eV a cell above or below the first in 3 of 78 plain overlayers, and in 33 of 76 rebuilt layers. Those 33 differed by a median 3% of the mean reaction energy (0.04 eV), and four by over 10%. On the same structures and one k-point, VASP differed from our DFT code by a mean 0.7% in both 173 reaction energies (0.01 eV) and 100 removal energies (0.03 eV). Lower structures can still have been missed. A rebuilt layer's shift of levels depends on the structure that its search ended in, which all the methods share. In 76 such layers a second search moved it by a mean 22% (0.24 eV) in r²SCAN+rVV10, and by up to 2 eV, with a change of sign. It moved 78 plain overlayers' shifts by a mean 4%, and seven of those by 0.05 to 0.5 eV.", "lowest_structure_in_r²SCAN+rVV10": "Back bonds broken in the cell: 2. Added atoms that lie beneath a neighbour: 0. New bonds among the surface's own atoms: 4 Nb–Nb.", "reaction_energies_eV (negative is downhill)": [{"reaction": "1/2 N₂(g) → N(surface)", "mean_from_the_starting_surface": {"r²SCAN+rVV10": -2.95, "RPBE": -2.14, "rev-vdW-DF2": -2.68}, "methods_on_its_sign": "they agree", "mean_from_4_to_6_in_the_cell": {"r²SCAN+rVV10": -2.69, "RPBE": -2.02, "rev-vdW-DF2": -2.49}}, {"reaction": "N(g) → N(surface)", "mean_from_the_starting_surface": {"r²SCAN+rVV10": -7.74, "RPBE": -7.2, "rev-vdW-DF2": -7.84}, "methods_on_its_sign": "they agree"}, {"reaction": "NH₃(g) → N(surface) + 3/2 H₂(g)", "mean_from_the_starting_surface": {"r²SCAN+rVV10": -1.95, "RPBE": -1.34, "rev-vdW-DF2": -1.84}, "methods_on_its_sign": "they agree"}], "taking_off_an_atom": {"about": "The energy to take one atom of the surface into the gas, alone or with ligands from within 5 Å. PET-MAD-S ranked up to 12 unlike atoms that have enough within that reach, mostly with only their own and the nearest others, and DFT relaxed what the easiest of those left behind. That had no further search, so each value is an upper bound on its reaction's energy in this cell. A lone atom was taken from a modified site. Bonds and moves are net changes, since a like atom can drop into the hole. Only these products were tried.", "from_this_surface": [{"leaves_as": "Nb(g)", "its_unpaired_electrons_in_r²SCAN+rVV10": 5, "energy_eV": {"r²SCAN+rVV10": 8.43, "RPBE": 7.78, "rev-vdW-DF2": 8.92}, "methods_on_the_sign": "they agree", "bonds_cut": {"Nb–Nb": 6, "Nb–N": 2}, "atoms_tried": 3, "largest_move_of_the_rest_Å": 0.57}], "from_the_starting_surface": [{"leaves_as": "Nb(g)", "its_unpaired_electrons_in_r²SCAN+rVV10": 5, "energy_eV": {"r²SCAN+rVV10": 8.08, "RPBE": 7.62, "rev-vdW-DF2": 8.63}, "methods_on_the_sign": "they agree", "bonds_cut": {"Nb–Nb": 6}, "atoms_tried": 2, "largest_move_of_the_rest_Å": 0.13}]}, "the_modified_layer": {"about": "All in r²SCAN+rVV10, as means over each group. For the surface's own atoms, two numbers are the values before and after the modification. Bonds are judged by distance. A back bond joins two of the starting surface's atoms, other than H and terminal groups, and counts as broken once it's 25% longer or another atom has gone into it. ICOHP (more negative for a stronger covalent bond, and not a bond energy) and the bond order ICOBI come from our DFT code's own, still provisional projection, and compare only between bonds of the same elements. Bader's charges are left out where their basins are in doubt. Löwdin's depend on the projection, and show only trends.", "added_atoms": [{"atoms": "4 N, bonded to 5 Nb", "height_over_those_Å": 0.57, "Bader_charge_e": -1.67, "Löwdin_charge_e": -0.71, "N–Nb": {"length_Å": 2.143, "range_Å": [2.02, 2.42], "ICOHP_eV": -3.94, "ICOBI": 0.55}}, {"atoms": "2 N, bonded to 4 Nb", "height_over_those_Å": 0.88, "Bader_charge_e": -1.56, "Löwdin_charge_e": -0.75, "N–Nb": {"length_Å": 2.152, "range_Å": [1.98, 2.32], "ICOHP_eV": -4.32, "ICOBI": 0.65}}], "lowest_and_highest_added_atom_over_the_starting_top_Å": [0.23, 1.07], "mean_distance_to_the_nearest_like_added_atom_Å": {"N": 3.27}, "the_surface's_atoms": [{"atoms": "4 Nb, bonded to 1 N of the added atoms", "rise_Å": 0.05, "Bader_charge_e": [0.1, 0.28], "change_of_Löwdin_charge_e": 0.12, "back_bonds_an_atom": {"before": 8.0, "kept": 8.0, "new": {"Nb": 1.0}}, "kept_back_bonds": {"to": "Nb", "length_Å": [2.835, 2.929], "ICOHP_eV": [-1.89, -1.63], "ICOBI": [0.473, 0.414]}}, {"atoms": "12 Nb, bonded to 2 N of the added atoms", "rise_Å": 0.14, "Bader_charge_e": [-0.1, 0.69], "change_of_Löwdin_charge_e": 0.38, "back_bonds_an_atom": {"before": 6.0, "kept": 5.7, "broken": 0.3, "new": {"Nb": 1.3}}, "kept_back_bonds": {"to": "Nb", "length_Å": [2.826, 2.884], "ICOHP_eV": [-2.13, -1.62], "ICOBI": [0.603, 0.422]}}], "broken_back_bonds_in_the_cell": 2}, "levels_eV": {"work_function_before_and_after": {"r²SCAN+rVV10": [4.69, 4.2], "RPBE": [4.38, 3.94], "rev-vdW-DF2": [4.72, 4.38]}, "its_change": {"r²SCAN+rVV10": -0.49, "RPBE": -0.44, "rev-vdW-DF2": -0.34}}, "other_structures": {"others_that_r²SCAN+rVV10_relaxed_to_within_0.01_to_0.2_eV_a_cell": 5, "some_with_other_sites_or_bonds (which needn't be the next lowest)": [{"r²SCAN+rVV10_energy_above_this_one_eV_a_cell": 0.16, "added_atoms": "3 N bonded to 6 Nb, with at least one of those over 0.6 Å above it; 2 N bonded to 5 Nb; 1 N bonded to 4 Nb. Broken bonds of the surface's own: 0."}, {"r²SCAN+rVV10_energy_above_this_one_eV_a_cell": 1.39, "added_atoms": "3 N bonded to 3 Nb; 3 N bonded to 5 Nb. Broken bonds of the surface's own: 0. New ones: 1."}]}, "structure": {"about": "Relaxed in r²SCAN+rVV10, in Cartesian Å, and without its 36 deepest atoms.", "cell": [[10.925, 0.0, 0.0], [-3.973, 8.427, 0.0], [0.0, 0.0, 29.0]], "added": ["N 1.74 2.11 12.29", "N 5.22 6.32 12.29", "N 5.81 2.66 11.46", "N 1.15 5.77 11.46", "N -1.64 6.88 11.45", "N 8.60 1.55 11.45"], "others": ["Nb -0.44 2.29 11.52", "Nb 3.03 6.50 11.52", "Nb 7.40 6.14 11.52", "Nb 3.92 1.92 11.52", "Nb 1.93 3.81 11.29", "Nb 5.41 8.02 11.29", "Nb 5.02 4.62 11.29", "Nb 1.55 0.41 11.29", "Nb 0.24 7.66 11.28", "Nb 6.71 0.77 11.28", "Nb 7.69 3.44 11.28", "Nb -0.74 4.99 11.28", "Nb -1.53 6.97 9.04", "Nb 5.91 2.76 9.04", "Nb 1.04 5.67 9.04", "Nb 8.49 1.46 9.04", "Nb 0.53 2.86 8.97", "Nb 4.01 7.07 8.97", "Nb 6.42 5.57 8.97", "Nb 2.95 1.35 8.97", "Nb 3.48 4.21 8.95", "Nb 0.00 0.00 8.95", "Nb 5.46 0.00 8.92", "Nb -1.99 4.21 8.92"]}, "run_times": ["r²SCAN+rVV10 relaxation of the starting surface in our DFT code, with other functionals' single points (60 atoms): 4,044 s on 16 vCPUs (Intel Xeon).", "r²SCAN+rVV10 relaxations of a gas in our DFT code, with other functionals' single points, 5 runs (1 to 4 atoms): 29 to 966 s each on 8 vCPUs (AMD EPYC, Intel Xeon).", "relaxations with the treatment undone, on the learned potential PET-MAD-S (1.6): 15 s on 32 vCPUs (Intel Xeon 6975P-C).", "r²SCAN+rVV10 relaxations of the surfaces that products leave behind, in our DFT code, with other functionals' single points, 2 runs (59 to 65 atoms): 915 to 3,001 s each on 32 vCPUs (AMD EPYC, AMD EPYC 9755).", "basin hopping on the learned potentials PET-MAD-XS and PET-MAD-S (1.6), 2 runs (66 atoms): 645 to 660 s each on 16 vCPUs (Intel Xeon).", "random changes to structures, with no calculation: 5 s on 4 vCPUs (Intel Xeon).", "relaxations with a learned potential, and not DFT, 3 runs (66 atoms): 1 to 17 s each on one shared H100.", "r²SCAN+rVV10 relaxations of a coverage's candidates in our DFT code, with other functionals' single points, 2 runs (66 atoms): 5,123 to 6,696 s each on 32 vCPUs (AMD EPYC 9755, Intel Xeon 6975P-C)."]}